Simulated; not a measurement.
{"series": "the step Si–Si + H₂O → Si–OH + H–Si, at the O vacancy of amorphous SiO₂ in a stack of SiO₂ on the polar faces of GaN, by its depth at interface 1, the Ga face, (0001), of GaN under SiO₂", "what_changes": "its depth, and with it the local bonds and strain, which differ from site to site", "about": "These values are gathered from the members' own records, and the series may have further members that aren't given here. A pair of members is compared in the methods that have both. The methods disagree on it if two put it in opposite orders, each by more than any stated margin, and it's otherwise too close to tell if one is within that margin. Signs are counted likewise. A percentage is null where the mean size is within the margin. Agreement between methods doesn't show that they're right.", "quantities": [{"quantity": "the barrier from the start, in eV", "methods_and_checks": ["Plane-wave PAW DFT, with waves that fade out about a cutoff of 510 eV and end at 561, the one k-point (¼, ¼, ¼) and 0.01 eV of Gaussian smearing. A learned potential proposed each route, and r²SCAN and HSE06 each relaxed its ends and its elastic band, unless a member's note says otherwise. The other hybrids are single points on HSE06's path, and the other functionals on r²SCAN's. Each member has its own lowest route, so the partner atoms can differ, as well as what the series changes. A route has a start and an end. Each is this route's own local minimum, with the reactants or the products side by side, and their lowest form can lie well under it. A site alone was relaxed once from the clean stack's structure, with no search for lower forms. Against 10 measured activation energies of H₂'s reaction with dangling bonds and of the H's loss, with zero-point terms, HSE06 was 0.35 eV off on average (16% of their size). That missed our marks, but beat predicting no change between like cases. The others' mean misses were: HISS 0.36 eV (17%), r²SCAN 0.39 eV (18%). At the Si and Ge of a channel, its barriers counted from H₂ in the gas were on average 0.33 eV too low (21%), and its energies to free an H atom 0.48 eV too high (18%). Some of the measured barriers count from H₂ dissolved in the oxide, which could move that first error by 0.1 eV (6%) either way. Those are all in Si, SiGe, SiC or SiO₂, and no other material's, passivant's or step's energy was checked."], "members": [{"member": "at a depth of 3.0 Å (O263, which was bonded to four O)", "note": "In HSE06 and r²SCAN an atom over 5 Å away moves by over 0.4 Å between the ends, so the energies may include a change in the stack itself.", "HSE06": 1.1, "HISS": 1.2, "r²SCAN": 1.0, "r²SCAN+rVV10": 1.01, "RPBE": 0.98}, {"member": "at a depth of 6.1 Å (O218, which was bonded to four O)", "note": "In HSE06 and r²SCAN an atom over 5 Å away moves by over 0.4 Å between the ends, so the energies may include a change in the stack itself. The two paths differ in whether Ga137–O151 changes, so some of the functionals' spread may come from that.", "HSE06": 0.86, "HISS": 0.93, "r²SCAN": 0.95, "r²SCAN+rVV10": 0.98, "RPBE": 1.01}], "agreement": {"margin": 0.05, "all methods": {"on_each_member's_sign": {"agree": 2, "disagree": 0}, "on_each_pair's_order": {"agree": 0, "disagree": 0, "too_close_to_tell": 1}}, "HISS against HSE06": {"on_each_member's_sign": {"agree": 2, "disagree": 0}, "on_each_pair's_order": {"agree": 1, "disagree": 0}, "mean_difference": 0.085, "mean_absolute_difference_as_percent_of_the_mean_size": 8.7, "mean_absolute_difference_in_changes_between_members_as_percent_of_their_mean_size": 12.5}, "r²SCAN against HSE06": {"on_each_member's_sign": {"agree": 2, "disagree": 0}, "on_each_pair's_order": {"agree": 0, "disagree": 0, "too_close_to_tell": 1}, "mean_difference": -0.005, "mean_absolute_difference_as_percent_of_the_mean_size": 9.7, "mean_absolute_difference_in_changes_between_members_as_percent_of_their_mean_size": 79.2}, "r²SCAN+rVV10 against HSE06": {"on_each_member's_sign": {"agree": 2, "disagree": 0}, "on_each_pair's_order": {"agree": 0, "disagree": 0, "too_close_to_tell": 1}, "mean_difference": 0.015, "mean_absolute_difference_as_percent_of_the_mean_size": 10.7, "mean_absolute_difference_in_changes_between_members_as_percent_of_their_mean_size": 87.5}, "RPBE against HSE06": {"on_each_member's_sign": {"agree": 2, "disagree": 0}, "on_each_pair's_order": {"agree": 0, "disagree": 0, "too_close_to_tell": 1}, "mean_difference": 0.015, "mean_absolute_difference_as_percent_of_the_mean_size": 13.8, "mean_absolute_difference_in_changes_between_members_as_percent_of_their_mean_size": 112.5}}}, {"quantity": "the reverse barrier, in eV", "methods_and_checks": ["Plane-wave PAW DFT, with waves that fade out about a cutoff of 510 eV and end at 561, the one k-point (¼, ¼, ¼) and 0.01 eV of Gaussian smearing. A learned potential proposed each route, and r²SCAN and HSE06 each relaxed its ends and its elastic band, unless a member's note says otherwise. The other hybrids are single points on HSE06's path, and the other functionals on r²SCAN's. Each member has its own lowest route, so the partner atoms can differ, as well as what the series changes. A route has a start and an end. Each is this route's own local minimum, with the reactants or the products side by side, and their lowest form can lie well under it. A site alone was relaxed once from the clean stack's structure, with no search for lower forms. Against 10 measured activation energies of H₂'s reaction with dangling bonds and of the H's loss, with zero-point terms, HSE06 was 0.35 eV off on average (16% of their size). That missed our marks, but beat predicting no change between like cases. The others' mean misses were: HISS 0.36 eV (17%), r²SCAN 0.39 eV (18%). At the Si and Ge of a channel, its barriers counted from H₂ in the gas were on average 0.33 eV too low (21%), and its energies to free an H atom 0.48 eV too high (18%). Some of the measured barriers count from H₂ dissolved in the oxide, which could move that first error by 0.1 eV (6%) either way. Those are all in Si, SiGe, SiC or SiO₂, and no other material's, passivant's or step's energy was checked."], "members": [{"member": "at a depth of 3.0 Å (O263, which was bonded to four O)", "note": "In HSE06 and r²SCAN an atom over 5 Å away moves by over 0.4 Å between the ends, so the energies may include a change in the stack itself.", "HSE06": 1.79, "HISS": 1.89, "r²SCAN": 1.81, "r²SCAN+rVV10": 1.8, "RPBE": 1.84}, {"member": "at a depth of 6.1 Å (O218, which was bonded to four O)", "note": "In HSE06 and r²SCAN an atom over 5 Å away moves by over 0.4 Å between the ends, so the energies may include a change in the stack itself. The two paths differ in whether Ga137–O151 changes, so some of the functionals' spread may come from that.", "HSE06": 3.53, "HISS": 3.77, "r²SCAN": 3.55, "r²SCAN+rVV10": 3.51, "RPBE": 3.49}], "agreement": {"margin": 0.05, "all methods": {"on_each_member's_sign": {"agree": 2, "disagree": 0}, "on_each_pair's_order": {"agree": 1, "disagree": 0}}, "HISS against HSE06": {"on_each_member's_sign": {"agree": 2, "disagree": 0}, "on_each_pair's_order": {"agree": 1, "disagree": 0}, "mean_difference": 0.17, "mean_absolute_difference_as_percent_of_the_mean_size": 6.4, "mean_absolute_difference_in_changes_between_members_as_percent_of_their_mean_size": 8.0}, "r²SCAN against HSE06": {"on_each_member's_sign": {"agree": 2, "disagree": 0}, "on_each_pair's_order": {"agree": 1, "disagree": 0}, "mean_difference": 0.02, "mean_absolute_difference_as_percent_of_the_mean_size": 0.8, "mean_absolute_difference_in_changes_between_members_as_percent_of_their_mean_size": 0.0}, "r²SCAN+rVV10 against HSE06": {"on_each_member's_sign": {"agree": 2, "disagree": 0}, "on_each_pair's_order": {"agree": 1, "disagree": 0}, "mean_difference": -0.005, "mean_absolute_difference_as_percent_of_the_mean_size": 0.6, "mean_absolute_difference_in_changes_between_members_as_percent_of_their_mean_size": 1.7}, "RPBE against HSE06": {"on_each_member's_sign": {"agree": 2, "disagree": 0}, "on_each_pair's_order": {"agree": 1, "disagree": 0}, "mean_difference": 0.005, "mean_absolute_difference_as_percent_of_the_mean_size": 1.7, "mean_absolute_difference_in_changes_between_members_as_percent_of_their_mean_size": 5.2}}}, {"quantity": "the reaction energy, in eV", "methods_and_checks": ["Plane-wave PAW DFT, with waves that fade out about a cutoff of 510 eV and end at 561, the one k-point (¼, ¼, ¼) and 0.01 eV of Gaussian smearing. A learned potential proposed each route, and r²SCAN and HSE06 each relaxed its ends and its elastic band, unless a member's note says otherwise. The other hybrids are single points on HSE06's path, and the other functionals on r²SCAN's. Each member has its own lowest route, so the partner atoms can differ, as well as what the series changes. A route has a start and an end. Each is this route's own local minimum, with the reactants or the products side by side, and their lowest form can lie well under it. A site alone was relaxed once from the clean stack's structure, with no search for lower forms. Against 10 measured activation energies of H₂'s reaction with dangling bonds and of the H's loss, with zero-point terms, HSE06 was 0.35 eV off on average (16% of their size). That missed our marks, but beat predicting no change between like cases. The others' mean misses were: HISS 0.36 eV (17%), r²SCAN 0.39 eV (18%). At the Si and Ge of a channel, its barriers counted from H₂ in the gas were on average 0.33 eV too low (21%), and its energies to free an H atom 0.48 eV too high (18%). Some of the measured barriers count from H₂ dissolved in the oxide, which could move that first error by 0.1 eV (6%) either way. Those are all in Si, SiGe, SiC or SiO₂, and no other material's, passivant's or step's energy was checked."], "members": [{"member": "at a depth of 3.0 Å (O263, which was bonded to four O)", "note": "In HSE06 and r²SCAN an atom over 5 Å away moves by over 0.4 Å between the ends, so the energies may include a change in the stack itself.", "HSE06": -0.69, "HISS": -0.7, "r²SCAN": -0.81, "r²SCAN+rVV10": -0.8, "RPBE": -0.86}, {"member": "at a depth of 6.1 Å (O218, which was bonded to four O)", "note": "In HSE06 and r²SCAN an atom over 5 Å away moves by over 0.4 Å between the ends, so the energies may include a change in the stack itself. The two paths differ in whether Ga137–O151 changes, so some of the functionals' spread may come from that.", "HSE06": -2.66, "HISS": -2.85, "r²SCAN": -2.6, "r²SCAN+rVV10": -2.54, "RPBE": -2.48}], "agreement": {"margin": 0.05, "all methods": {"on_each_member's_sign": {"agree": 2, "disagree": 0}, "on_each_pair's_order": {"agree": 1, "disagree": 0}}, "HISS against HSE06": {"on_each_member's_sign": {"agree": 2, "disagree": 0}, "on_each_pair's_order": {"agree": 1, "disagree": 0}, "mean_difference": -0.1, "mean_absolute_difference_as_percent_of_the_mean_size": 6.0, "mean_absolute_difference_in_changes_between_members_as_percent_of_their_mean_size": 9.1}, "r²SCAN against HSE06": {"on_each_member's_sign": {"agree": 2, "disagree": 0}, "on_each_pair's_order": {"agree": 1, "disagree": 0}, "mean_difference": -0.03, "mean_absolute_difference_as_percent_of_the_mean_size": 5.4, "mean_absolute_difference_in_changes_between_members_as_percent_of_their_mean_size": 9.1}, "r²SCAN+rVV10 against HSE06": {"on_each_member's_sign": {"agree": 2, "disagree": 0}, "on_each_pair's_order": {"agree": 1, "disagree": 0}, "mean_difference": 0.005, "mean_absolute_difference_as_percent_of_the_mean_size": 6.9, "mean_absolute_difference_in_changes_between_members_as_percent_of_their_mean_size": 11.7}, "RPBE against HSE06": {"on_each_member's_sign": {"agree": 2, "disagree": 0}, "on_each_pair's_order": {"agree": 1, "disagree": 0}, "mean_difference": 0.005, "mean_absolute_difference_as_percent_of_the_mean_size": 10.4, "mean_absolute_difference_in_changes_between_members_as_percent_of_their_mean_size": 17.8}}}, {"quantity": "the top's height over the separated reactants, with the site neutral, any molecule in the gas and any carrier at the band edge of GaN, in eV", "methods_and_checks": ["Plane-wave PAW DFT, with waves that fade out about a cutoff of 510 eV and end at 561, the one k-point (¼, ¼, ¼) and 0.01 eV of Gaussian smearing. A learned potential proposed each route, and r²SCAN and HSE06 each relaxed its ends and its elastic band, unless a member's note says otherwise. The other hybrids are single points on HSE06's path, and the other functionals on r²SCAN's. Each member has its own lowest route, so the partner atoms can differ, as well as what the series changes. A route has a start and an end. Each is this route's own local minimum, with the reactants or the products side by side, and their lowest form can lie well under it. A site alone was relaxed once from the clean stack's structure, with no search for lower forms. Against 10 measured activation energies of H₂'s reaction with dangling bonds and of the H's loss, with zero-point terms, HSE06 was 0.35 eV off on average (16% of their size). That missed our marks, but beat predicting no change between like cases. The others' mean misses were: HISS 0.36 eV (17%), r²SCAN 0.39 eV (18%). At the Si and Ge of a channel, its barriers counted from H₂ in the gas were on average 0.33 eV too low (21%), and its energies to free an H atom 0.48 eV too high (18%). Some of the measured barriers count from H₂ dissolved in the oxide, which could move that first error by 0.1 eV (6%) either way. Those are all in Si, SiGe, SiC or SiO₂, and no other material's, passivant's or step's energy was checked."], "members": [{"member": "at a depth of 3.0 Å (O263, which was bonded to four O)", "note": "In HSE06 and r²SCAN an atom over 5 Å away moves by over 0.4 Å between the ends, so the energies may include a change in the stack itself.", "HSE06": 0.58, "HISS": 0.5, "r²SCAN": 0.24, "r²SCAN+rVV10": 0.02, "RPBE": 1.26}, {"member": "at a depth of 6.1 Å (O218, which was bonded to four O)", "note": "In HSE06 and r²SCAN an atom over 5 Å away moves by over 0.4 Å between the ends, so the energies may include a change in the stack itself. The two paths differ in whether Ga137–O151 changes, so some of the functionals' spread may come from that.", "HSE06": 0.92, "HISS": 0.9, "r²SCAN": 0.75, "r²SCAN+rVV10": 0.55, "RPBE": 1.5}], "agreement": {"margin": 0.05, "all methods": {"on_each_member's_sign": {"agree": 1, "disagree": 0, "too_close_to_tell": 1}, "on_each_pair's_order": {"agree": 1, "disagree": 0}}, "HISS against HSE06": {"on_each_member's_sign": {"agree": 2, "disagree": 0}, "on_each_pair's_order": {"agree": 1, "disagree": 0}, "mean_difference": -0.05, "mean_absolute_difference_as_percent_of_the_mean_size": 6.7, "mean_absolute_difference_in_changes_between_members_as_percent_of_their_mean_size": 17.6}, "r²SCAN against HSE06": {"on_each_member's_sign": {"agree": 2, "disagree": 0}, "on_each_pair's_order": {"agree": 1, "disagree": 0}, "mean_difference": -0.255, "mean_absolute_difference_as_percent_of_the_mean_size": 34.0, "mean_absolute_difference_in_changes_between_members_as_percent_of_their_mean_size": 50.0}, "r²SCAN+rVV10 against HSE06": {"on_each_member's_sign": {"agree": 1, "disagree": 0, "too_close_to_tell": 1}, "on_each_pair's_order": {"agree": 1, "disagree": 0}, "mean_difference": -0.465, "mean_absolute_difference_as_percent_of_the_mean_size": 62.0, "mean_absolute_difference_in_changes_between_members_as_percent_of_their_mean_size": 55.9}, "RPBE against HSE06": {"on_each_member's_sign": {"agree": 2, "disagree": 0}, "on_each_pair's_order": {"agree": 1, "disagree": 0}, "mean_difference": 0.63, "mean_absolute_difference_as_percent_of_the_mean_size": 84.0, "mean_absolute_difference_in_changes_between_members_as_percent_of_their_mean_size": 29.4}}}]}